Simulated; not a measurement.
{"material": "Hf0.5Zr0.5O2 with Y on 6.25% of the cation sites and compensating vacancies on 1.56% of the O sites, as a (001) film at +1% biaxial strain", "wanted": "its permittivity, stiffness and piezoelectric constants", "series": ["Hf0.5Zr0.5O2 with 2 X on cation sites and 1 anion vacancy, in a cell of 32 formula units, as a (001) film at +1% strain: the element X changes", "Hf0.5Zr0.5O2 with 2 Y on cation sites and 1 anion vacancy, in a cell of 32 formula units, as a (001) film: the strain changes", "Fluorite oxides with 2 Y on cation sites and 1 anion vacancy, in a cell of 32 formula units, as a (001) film at +1% strain: the host changes"], "method": "Plane-wave PAW DFT in our DFT code, at 0 K, in a neutral periodic cell of 32 formula units, Hf15Zr15Y2O63, with a smooth cutoff centred at 570 eV (510 in HSE06). Structures were searched with the learned potential PET-MAD, and relaxed on the forces of r²SCAN+rVV10. The cations are in one fixed quasi-random arrangement. Vacancies and guest anions are on the lowest sites that a search of each stress-free phase found. The search for the tetragonal phase leans against forms in which Hf and Zr lose their eighth bond, so such a form can lie lower. The film is a bulk cell with no surfaces, whose plane is held at this strain from the same composition's stress-free polar phase (positive is tensile). It can stretch and shear out of that plane. The other phases are clamped to that plane, each in the lowest of the orientations that fit it best. One that wasn't found may last in an orientation that fits less well. Values in r²SCAN, PBEsol and LDA are each relaxed again in that functional, on its own lattice. Gaps are between the last filled and the first empty level on four k-points that include Γ, after a search for lower electronic states, and HSE06's are on the r²SCAN+rVV10 structures. Optical permittivities and Born charges are by perturbation theory, on k-points that our DFT code refines. The ions' harmonic response, the stiffness and the Berry phases are by finite differences on the k-point (¼, ¼, ¼).", "definitions": "Permittivities are relative and at fixed strain, stiffnesses are at fixed field, and piezoelectric constants are the proper ones. All are those of one domain, with no part from moving walls, hopping defects or a change of phase. Axes 1, 2 and 3 are x, y and z, which lie along or near each cell's a, b and c. In the polar phase a is the long axis, and c points along the polarisation as counted from the fluorite structure. The tetragonal phase has a cell like the fluorite's, and its fourfold axis is that of its largest shift, which is usually a. d33f is along the normal of the film, with the plane across it clamped. A mean is a third of the trace. Stiffnesses are the slopes of the stress in the strained state, and C13 is that of σ3. The effective polar frequency is that at which one vibration with all the Born charges' strength would give the ions' part of the permittivity. The shifts are means along axis 3, for a field or a strain along it, and linearity is tested only there. Coordinations are Hoppe's effective ones.", "known_errors": ["Mean errors of r²SCAN+rVV10 against measurements at room temperature, with marks that were set beforehand: monoclinic and polar fluorites' static permittivity, 17% on 4 values (mark 25%); bulk yttria-stabilised zirconia's static permittivity, 21% on 4 values (mark 20%) and 44% on 1 change with doping, which misses; doped tetragonal and cubic films' static permittivity, 41% on 6 values (mark 25%), which misses; yttria-stabilised zirconia's optical permittivity, 9% on 1 value (mark 10%).", "For HfO2 and its alloys alone, the sizes were off by these amounts: static permittivity −31 to +145% (8 values).", "For ZrO2 and its alloys alone, the sizes were off by these amounts: static permittivity −11 to +27% (6 values); optical permittivity +9% (1 value).", "Laboratories differ by up to about half on these permittivities. Stiffnesses, piezoelectric constants, strained films and uncompensated vacancies weren't checked against measurements.", "Against denser k-meshes, in one or two doped cells, the semilocal permittivities, stiffnesses and e33 moved by 0.2% at most, and the shears' e by under 2%, but the one k-point splits tetragonal HfO2's two equal principal values by up to 6%.", "In 16 polar cells VASP, along our DFT code's patterns of shifts, differed on average by 2.9% in the ions' part of ε33, 3.7% in e33 and 0.6% in C33.", "In 3 doped hafnias, the standard deviation between two or three quasi-random arrangements was 0 to 2% in the monoclinic phase's mean static permittivity, 1 to 5% in the polar one's, 18 to 39% in the tetragonal one's and 7 to 43% in e33.", "In 5 doped zirconias, the standard deviation between two or three quasi-random arrangements was 0 to 1% in the monoclinic phase's mean static permittivity, 1 to 10% in the polar one's, 2 to 7% in the tetragonal one's and 3 to 32% in e33."], "doubts": ["Some of these results are doubtful; see the notes after them."], "phases": {"polar orthorhombic (Pca2₁)": {"mean_static_permittivity": {"r²SCAN+rVV10": 23.8, "r²SCAN": 24.7, "PBEsol": 25.2, "LDA": 23.6}, "static_permittivity_normal_to_the_film": {"r²SCAN+rVV10": 25.3, "r²SCAN": 26.2, "PBEsol": 26.2, "LDA": 24.5}, "static_permittivity_11_22_33": {"r²SCAN+rVV10": [20.5, 25.6, 25.3], "r²SCAN": [21.0, 26.9, 26.2], "PBEsol": [21.8, 27.6, 26.2], "LDA": [20.6, 25.7, 24.5]}, "mean_optical_permittivity": {"r²SCAN+rVV10": 4.81, "r²SCAN": 4.79, "PBEsol": 5.24, "LDA": 5.24}, "e33_C_per_m2": {"r²SCAN+rVV10": -1.69, "r²SCAN": -1.56, "PBEsol": -1.59, "LDA": -1.75}, "e31_C_per_m2": {"r²SCAN+rVV10": -1.83, "r²SCAN": -2.19, "PBEsol": -1.77, "LDA": -1.31}, "e32_C_per_m2": {"r²SCAN+rVV10": -1.65, "r²SCAN": -1.67, "PBEsol": -1.56, "LDA": -1.48}, "e15_C_per_m2": {"r²SCAN+rVV10": -0.32, "r²SCAN": -0.4, "PBEsol": -0.33, "LDA": -0.22}, "e24_C_per_m2": {"r²SCAN+rVV10": 0.57, "r²SCAN": 0.55, "PBEsol": 0.61, "LDA": 0.64}, "d33f_pm_per_V": {"r²SCAN+rVV10": -4.68, "r²SCAN": -4.29, "PBEsol": -4.58, "LDA": -4.87}, "C11_C22_C33_GPa": {"r²SCAN+rVV10": [328, 375, 363], "r²SCAN": [298, 372, 366], "PBEsol": [316, 361, 351], "LDA": [359, 381, 362]}, "C23_C13_C12_GPa": {"r²SCAN+rVV10": [118, 99, 120], "r²SCAN": [117, 89, 107], "PBEsol": [117, 100, 118], "LDA": [125, 118, 140]}, "C44_C55_C66_GPa": {"r²SCAN+rVV10": [85, 75, 109], "r²SCAN": [83, 68, 103], "PBEsol": [79, 71, 103], "LDA": [84, 80, 113]}, "gap_eV": {"r²SCAN+rVV10": 3.78, "r²SCAN": 3.86, "PBEsol": 3.39, "LDA": 3.34, "HSE06": 4.89}, "lattice_constants_A": {"r²SCAN+rVV10": [5.315, 5.105, 5.061], "r²SCAN": [5.331, 5.117, 5.077], "PBEsol": [5.306, 5.1, 5.052], "LDA": [5.259, 5.062, 5.008]}, "what_explains_them_in_r²SCAN+rVV10": {"angles_deg": [89.7, 90.0, 90.0], "volume_per_cation_site_A3": 34.33, "density_g_per_cm3": 7.908, "by_element": {"Y": {"coordination": 6.4, "bond_A": 2.266, "bader_charge_e": 2.24, "mean_born_charge_e": 3.96, "shift_against_O_pm_per_MV_per_cm": 1.04, "shift_against_O_pm_per_percent_of_strain": -1.88}, "Hf": {"coordination": 6.7, "bond_A": 2.138, "bader_charge_e": 2.73, "mean_born_charge_e": 5.21, "shift_against_O_pm_per_MV_per_cm": 0.83, "shift_against_O_pm_per_percent_of_strain": -1.17}, "Zr": {"coordination": 6.6, "bond_A": 2.148, "bader_charge_e": 2.69, "mean_born_charge_e": 5.29, "shift_against_O_pm_per_MV_per_cm": 0.89, "shift_against_O_pm_per_percent_of_strain": -1.18}, "O": {"coordination": 3.4, "bond_A": 2.147, "bader_charge_e": -1.36, "mean_born_charge_e": -2.62}}, "mean_stress_in_the_plane_GPa": 4.3, "anions'_mean_polar_shift_A": 0.263, "vacancies'_and_guest_anions'_sites": [{"what": "anion vacancy", "bonded_sites": ["Hf", "Y", "Zr"], "nearest_dopant_A": 2.1}], "effective_polar_frequency_per_cm": 293, "ions'_part_of_the_permittivity_33": {"linear": 20.6, "between fields of ±1 MV/cm": 20.6}, "with_the_ions_clamped": {"e33_C_per_m2": 0.57, "C33_GPa": 420}, "ions'_part_of_e33_C_per_m2": {"linear": -2.26, "between strains of ±0.5%": -2.26}}}, "tetragonal (P4₂/nmc)": {"orientation": "It has its fourfold axis in the film's plane.", "mean_static_permittivity": {"r²SCAN+rVV10": 41.9, "r²SCAN": 38.6, "PBEsol": 38.1, "LDA": 37.4}, "static_permittivity_normal_to_the_film": {"r²SCAN+rVV10": 50.6, "r²SCAN": 44.8, "PBEsol": 43.7, "LDA": 44.2}, "static_permittivity's_principal_values": {"r²SCAN+rVV10": [20.8, 34.0, 70.8], "r²SCAN": [20.4, 34.3, 61.3], "PBEsol": [22.6, 33.6, 58.0], "LDA": [22.9, 33.8, 55.4]}, "mean_optical_permittivity": {"r²SCAN+rVV10": 4.79, "r²SCAN": 4.76, "PBEsol": 5.21, "LDA": 5.23}, "gap_eV": {"r²SCAN+rVV10": 4.55, "r²SCAN": 4.56, "PBEsol": 4.02, "LDA": 4.05, "HSE06": 5.69}, "lattice_constants_A": {"r²SCAN+rVV10": [5.315, 5.105, 5.076], "r²SCAN": [5.331, 5.117, 5.092], "PBEsol": [5.306, 5.1, 5.07], "LDA": [5.259, 5.062, 5.023]}, "share_of_Hf_and_Zr_with_eight_bonds_of_those_that_vacancies_allow": {"r²SCAN+rVV10": 0.42, "r²SCAN": 0.34, "PBEsol": 0.3, "LDA": 0.38}, "what_explains_them_in_r²SCAN+rVV10": {"angles_deg": [91.4, 88.4, 90.0], "volume_per_cation_site_A3": 34.41, "density_g_per_cm3": 7.888, "by_element": {"Y": {"coordination": 7.3, "bond_A": 2.323, "bader_charge_e": 2.26, "mean_born_charge_e": 3.96, "shift_against_O_pm_per_MV_per_cm": 1.69}, "Hf": {"coordination": 6.2, "bond_A": 2.123, "bader_charge_e": 2.73, "mean_born_charge_e": 5.21, "shift_against_O_pm_per_MV_per_cm": 2.06}, "Zr": {"coordination": 6.3, "bond_A": 2.147, "bader_charge_e": 2.69, "mean_born_charge_e": 5.31, "shift_against_O_pm_per_MV_per_cm": 1.89}, "O": {"coordination": 3.2, "bond_A": 2.144, "bader_charge_e": -1.36, "mean_born_charge_e": -2.63}}, "mean_stress_in_the_plane_GPa": 4.6, "anions'_mean_tetragonal_shift_along_a_b_c_A": [0.29, 0.0, 0.04], "vacancies'_and_guest_anions'_sites": [{"what": "anion vacancy", "bonded_sites": ["Hf", "Hf", "Zr", "Zr"], "nearest_dopant_A": 4.2}], "effective_polar_frequency_per_cm": 209, "ions'_part_of_the_permittivity_33": {"linear": 45.8, "between fields of ±1 MV/cm": 44.0}}}, "monoclinic (P2₁/c)": {"orientation": "It has its long axis (when stress-free) along the film's normal and its twofold axis in the film's plane.", "mean_static_permittivity": {"r²SCAN+rVV10": 18.7, "r²SCAN": 19.2, "PBEsol": 19.6, "LDA": 18.5}, "static_permittivity_normal_to_the_film": {"r²SCAN+rVV10": 15.9, "r²SCAN": 16.4, "PBEsol": 16.6, "LDA": 15.6}, "static_permittivity's_principal_values": {"r²SCAN+rVV10": [15.6, 20.0, 20.5], "r²SCAN": [16.1, 20.5, 21.0], "PBEsol": [16.4, 21.0, 21.5], "LDA": [15.4, 19.7, 20.5]}, "mean_optical_permittivity": {"r²SCAN+rVV10": 4.67, "r²SCAN": 4.63, "PBEsol": 5.05, "LDA": 5.06}, "gap_eV": {"r²SCAN+rVV10": 4.18, "r²SCAN": 4.26, "PBEsol": 3.75, "LDA": 3.69, "HSE06": 5.3}, "lattice_constants_A": {"r²SCAN+rVV10": [5.315, 5.105, 5.256], "r²SCAN": [5.331, 5.117, 5.285], "PBEsol": [5.306, 5.1, 5.264], "LDA": [5.259, 5.062, 5.211]}, "what_explains_them_in_r²SCAN+rVV10": {"angles_deg": [98.9, 90.2, 90.0], "volume_per_cation_site_A3": 35.23, "density_g_per_cm3": 7.706, "by_element": {"Y": {"coordination": 6.8, "bond_A": 2.273, "bader_charge_e": 2.24, "mean_born_charge_e": 3.91, "shift_against_O_pm_per_MV_per_cm": 0.46}, "Hf": {"coordination": 6.6, "bond_A": 2.13, "bader_charge_e": 2.72, "mean_born_charge_e": 5.13, "shift_against_O_pm_per_MV_per_cm": 0.45}, "Zr": {"coordination": 6.6, "bond_A": 2.144, "bader_charge_e": 2.68, "mean_born_charge_e": 5.21, "shift_against_O_pm_per_MV_per_cm": 0.47}, "O": {"coordination": 3.4, "bond_A": 2.143, "bader_charge_e": -1.36, "mean_born_charge_e": -2.59}}, "mean_stress_in_the_plane_GPa": 2.8, "vacancies'_and_guest_anions'_sites": [{"what": "anion vacancy", "bonded_sites": ["Hf", "Hf", "Zr"], "nearest_dopant_A": 3.6}], "effective_polar_frequency_per_cm": 337, "ions'_part_of_the_permittivity_33": {"linear": 11.4, "between fields of ±1 MV/cm": 11.4}}}}, "changes": {"from": "Hf0.5Zr0.5O2 with Y on 6.25% of the cation sites and compensating vacancies on 1.56% of the O sites, as a (001) film at 0% biaxial strain", "the polar phase's static permittivity normal to the film": {"r²SCAN+rVV10": 0.7, "r²SCAN": 0.9, "PBEsol": 0.7, "LDA": 0.3, "methods_agree_on_the_sign": "yes"}, "the polar phase's e33, in C/m²": {"r²SCAN+rVV10": -0.27, "r²SCAN": -0.31, "PBEsol": -0.27, "LDA": -0.24, "methods_agree_on_the_sign": "yes"}, "the polar phase's d33 with its plane clamped, in pm/V": {"r²SCAN+rVV10": -0.91, "r²SCAN": -1.0, "PBEsol": -0.96, "LDA": -0.85, "methods_agree_on_the_sign": "yes"}, "the tetragonal phase's static permittivity normal to the film, with its fourfold axis in the film's plane": {"r²SCAN+rVV10": 6.9, "r²SCAN": -17.3, "PBEsol": 1.4, "LDA": 5.5, "methods_agree_on_the_sign": "no", "note": "In at least one method the other case's tetragonal cell is far from its pure phase."}, "the monoclinic phase's static permittivity normal to the film, with its long axis (when stress-free) along the film's normal and its twofold axis in the film's plane": {"r²SCAN+rVV10": 0.4, "r²SCAN": 0.4, "PBEsol": 0.4, "LDA": 0.3, "methods_agree_on_the_sign": "yes"}}, "r²SCAN+rVV10_structure_of_the_polar_phase": {"cell_A": [[10.63, 0.0, 0.0], [0.0, 10.211, 0.0], [-0.002, 0.06, 10.121]], "fractional_positions": {"Y": "0.9887 0.9953 0.9974; 0.7659 0.4850 0.7421", "Hf": "0.9849 0.9905 0.5013; 0.0190 0.7580 0.2499; 0.9844 0.4917 0.4963; 0.0152 0.2579 0.7499; 0.7357 0.7587 0.4985; 0.7339 0.2554 0.4978; 0.4984 0.7633 0.7414; 0.5143 0.7579 0.2490; 0.4860 0.4908 0.0034; 0.4870 0.4886 0.5038; 0.5156 0.2562 0.7514; 0.2661 0.9913 0.2481; 0.2351 0.7566 0.9998; 0.2329 0.7577 0.4980; 0.2331 0.2610 0.0035", "Zr": "0.0170 0.7547 0.7492; 0.9859 0.4914 0.9999; 0.0170 0.2590 0.2502; 0.7657 0.9896 0.7463; 0.7675 0.9950 0.2557; 0.7409 0.7680 0.0190; 0.7650 0.4926 0.2502; 0.7352 0.2577 0.0016; 0.4842 0.9925 0.9976; 0.4840 0.9941 0.4975; 0.5145 0.2586 0.2501; 0.2593 0.9932 0.7502; 0.2667 0.4887 0.7501; 0.2673 0.4930 0.2521; 0.2336 0.2562 0.5000", "O": "0.8560 0.8496 0.8731; 0.8853 0.8537 0.6245; 0.8669 0.8565 0.3786; 0.8810 0.8517 0.1337; 0.9312 0.5947 0.8241; 0.8254 0.5945 0.5577; 0.9366 0.5893 0.3146; 0.8131 0.5891 0.0625; 0.8721 0.3448 0.8770; 0.8873 0.3524 0.6203; 0.8626 0.3577 0.3752; 0.8858 0.3616 0.1271; 0.9289 0.0888 0.8028; 0.8134 0.0849 0.5627; 0.9350 0.0912 0.3234; 0.8127 0.0955 0.0801; 0.6122 0.8584 0.8755; 0.6307 0.8874 0.6257; 0.6127 0.8889 0.3764; 0.6337 0.8988 0.1284; 0.5837 0.6444 0.5965; 0.6842 0.6618 0.3214; 0.5726 0.6558 0.0745; 0.6116 0.3894 0.8770; 0.6299 0.3795 0.6200; 0.6150 0.3943 0.3747; 0.6348 0.3919 0.1258; 0.6770 0.1489 0.8268; 0.5673 0.1530 0.5743; 0.6802 0.1589 0.3241; 0.5630 0.1591 0.0715; 0.3607 0.8565 0.8714; 0.3802 0.8573 0.6193; 0.3626 0.8556 0.3709; 0.3886 0.8564 0.1215; 0.4473 0.5929 0.8272; 0.3273 0.5968 0.5766; 0.4367 0.5940 0.3287; 0.3224 0.5933 0.0742; 0.3657 0.3567 0.8758; 0.3865 0.3561 0.6263; 0.3667 0.3591 0.3777; 0.3844 0.3569 0.1260; 0.4322 0.0868 0.8178; 0.3163 0.0911 0.5712; 0.4325 0.0904 0.3200; 0.3173 0.0898 0.0694; 0.1187 0.8830 0.8697; 0.1346 0.8918 0.6210; 0.1142 0.8929 0.3748; 0.1427 0.8861 0.1285; 0.1875 0.6523 0.8240; 0.0733 0.6542 0.5712; 0.1839 0.6581 0.3236; 0.0674 0.6603 0.0710; 0.1167 0.3913 0.8756; 0.1362 0.3920 0.6258; 0.1154 0.3925 0.3755; 0.1385 0.4000 0.1259; 0.1788 0.1559 0.8277; 0.0677 0.1569 0.5716; 0.1855 0.1576 0.3215; 0.0722 0.1714 0.0769"}}, "notes_on_the_results": {"doubts": ["In every method the tetragonal cell has distorted with the cell's own period, and only 30 to 42% of the Hf and Zr that could have eight bonds keep them. That can halve its permittivity."]}, "run_times": ["one phase's search with PET-MAD, and its r²SCAN+rVV10 relaxations in our DFT code, 3 runs (95 atoms): 742 to 1,183 s each on 4 vCPUs (AMD EPYC).", "one phase's search with PET-MAD, and its r²SCAN+rVV10 relaxations in our DFT code, 3 runs (95 atoms): 990 to 1,375 s each on 8 vCPUs (AMD EPYC).", "one phase's r²SCAN+rVV10 relaxations in our DFT code as a clamped film, with starts and steps from PET-MAD, 3 runs (95 atoms): 320 to 1,591 s each on 8 vCPUs (AMD EPYC, Intel Xeon).", "r²SCAN+rVV10 relaxations and responses to fields and strains, for 3 phases, in our DFT code (95 atoms): 5,286 s on 16 vCPUs (Intel Xeon).", "the phases relaxed again in r²SCAN, in our DFT code, with steps from PET-MAD (95 atoms): 150 s on 8 vCPUs (AMD EPYC).", "r²SCAN relaxations and responses to fields and strains, for 3 phases, in our DFT code (95 atoms): 1,702 s on 16 vCPUs (AMD EPYC).", "the phases relaxed again in PBEsol, in our DFT code, with steps from PET-MAD (95 atoms): 100 s on 8 vCPUs (AMD EPYC).", "PBEsol relaxations and responses to fields and strains, for 3 phases, in our DFT code (95 atoms): 2,572 s on 16 vCPUs (AMD EPYC 9755).", "the phases relaxed again in LDA, in our DFT code, with steps from PET-MAD (95 atoms): 316 s on 8 vCPUs (Intel Xeon).", "LDA relaxations and responses to fields and strains, for 3 phases, in our DFT code (95 atoms): 2,091 s on 16 vCPUs (AMD EPYC 9755).", "HSE06 single points in our DFT code, with a search for lower electronic states (95 atoms): 1,882 s on 16 vCPUs (Intel Xeon)."]}